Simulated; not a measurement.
{"formula": "ScGaO3", "space_group": "R-3", "property": "infrared spectrum", "method": {"name": "r²SCAN, from the harmonic vibrations at Γ and the Born charges", "program": "dft", "known_error": "In our tests of r²SCAN on 200 measured infrared and Raman lines of 41 crystals, half of the frequencies were within 1.6% and nine in ten within 7%, soft ones worst, but no intensity was compared with a measurement."}, "notes": ["By symmetry, the optical modes are 5Ag + 5Eg, seen in Raman spectra alone; and 4Au + 4Eu, seen in infrared spectra alone.", "Only a few kinds of bond are examined in naming a mode's motion, so it may also stretch others.", "The lines are at their harmonic, transverse frequencies. Stability away from Γ wasn't calculated. Intensities are areas, averaged over directions and for a mole of the formula as it's written. A relative one has the largest as 100, and is null where symmetry forbids the line. Brackets give the direction of the field that is absorbed. Only the main shares of the kinetic energy are given.", "The remaining notes are on the crystal's structure and ground state.", "The gap in r²SCAN is typically 20 to 30% too narrow, by our tests."], "caution": "Some of these results are doubtful; see the notes after them.", "values": {"infrared_active_lines": 8, "strongest_line_cm-1": 426, "its_intensity_km_per_mol": 1691, "total_intensity_km_per_mol": 4782, "highest_polar_longitudinal_frequency_cm-1": 718, "lines": [{"frequency_cm-1": 174, "symmetry": "Ag", "relative_intensity": null, "raman_active": true, "kinetic_energy": "Ga 85%"}, {"frequency_cm-1": 239, "symmetry": "Eu (⊥ c)", "relative_intensity": 0, "raman_active": false, "kinetic_energy": "Ga 45%, Sc 44%"}, {"frequency_cm-1": 241, "symmetry": "Eg", "relative_intensity": null, "raman_active": true, "kinetic_energy": "Ga 78%"}, {"frequency_cm-1": 251, "symmetry": "Ag", "relative_intensity": null, "raman_active": true, "kinetic_energy": "Sc 83%"}, {"frequency_cm-1": 271, "symmetry": "Au (∥ c)", "relative_intensity": 62, "raman_active": false, "kinetic_energy": "O 74%"}, {"frequency_cm-1": 297, "symmetry": "Eg", "relative_intensity": null, "raman_active": true, "kinetic_energy": "O 89%"}, {"frequency_cm-1": 314, "symmetry": "Eu (⊥ c)", "relative_intensity": 86, "raman_active": false, "kinetic_energy": "O 76%, Sc 17%"}, {"frequency_cm-1": 329, "symmetry": "Eg", "relative_intensity": null, "raman_active": true, "kinetic_energy": "Sc 59%, O 38%"}, {"frequency_cm-1": 358, "symmetry": "Au (∥ c)", "relative_intensity": 0, "raman_active": false, "kinetic_energy": "Sc 52%, Ga 42%"}, {"frequency_cm-1": 413, "symmetry": "Ag", "relative_intensity": null, "raman_active": true, "kinetic_energy": "O 99%"}, {"frequency_cm-1": 424, "symmetry": "Eg", "relative_intensity": null, "raman_active": true, "kinetic_energy": "O 63%, Sc 28%"}, {"frequency_cm-1": 426, "symmetry": "Eu (⊥ c)", "relative_intensity": 100, "raman_active": false, "kinetic_energy": "O 87%", "motion": "stretches Sc–O and Ga–O"}, {"frequency_cm-1": 496, "symmetry": "Au (∥ c)", "relative_intensity": 25, "raman_active": false, "kinetic_energy": "O 92%", "motion": "stretches Sc–O"}, {"frequency_cm-1": 517, "symmetry": "Ag", "relative_intensity": null, "raman_active": true, "kinetic_energy": "O 98%", "motion": "stretches Ga–O and Sc–O"}, {"frequency_cm-1": 520, "symmetry": "Eu (⊥ c)", "relative_intensity": 8, "raman_active": false, "kinetic_energy": "O 96%", "motion": "stretches Ga–O and Sc–O"}, {"frequency_cm-1": 598, "symmetry": "Au (∥ c)", "relative_intensity": 0, "raman_active": false, "kinetic_energy": "O 100%", "motion": "stretches Ga–O and Sc–O"}, {"frequency_cm-1": 615, "symmetry": "Eg", "relative_intensity": null, "raman_active": true, "kinetic_energy": "O 97%", "motion": "stretches Sc–O and Ga–O"}, {"frequency_cm-1": 678, "symmetry": "Ag", "relative_intensity": null, "raman_active": true, "kinetic_energy": "O 100%", "motion": "stretches Ga–O and Sc–O"}]}, "structure": {"cell": {"a": 5.157, "c": 13.856}, "sites": [["Sc", "6c", 0, 0, 0.141], ["Ga", "6c", 0, 0, 0.3519], ["O", "18f", 0.0158, 0.3099, 0.2529]], "relaxed_in": "r²SCAN", "starting_structure": "a calculated one from the Alexandria database"}, "ground_state": {"method": "r²SCAN", "program": "dft", "energy_above_hull_meV_per_atom": 56, "magnetic_order": "none"}, "notes_on_the_results": {"notes": ["The second strongest line, at 314 cm⁻¹, is 86% as strong as the strongest, so a small error could make them change places.", "The Born charges, as means over directions and each element's atoms, are 3.82 for Sc, 3.41 for Ga and −2.41 for O. A line's dipole needn't follow from the mean Born charges, since their principal values run from −2.99 to −1.69 for O.", "The remaining notes are on the crystal's structure and ground state.", "The crystal lies 56 meV per atom above another structure of this formula, one from the Materials Project in space group P6_3cm."]}, "run_times": {"this_property": ["r²SCAN DFPT Γ-point phonons, permittivity and Born charges with their ground state (10 atoms, 98 k-points, further k-points of its own for the field's response): 17 s on 16 vCPUs (Intel Xeon)."]}}